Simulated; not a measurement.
{"formula": "Al2O3", "space_group": "Pna2_1", "property": "point defect", "of": {"defect": "S on O's site", "site": ["O", "4a", 0.0204, 0.8243, 0.1288]}, "method": {"name": "r²SCAN supercell at one k-point, searched from several starting structures in PBEsol, relaxed in VASP, given its energies by single points in our DFT code, corrected for its size, and set against HSE06's band edges", "program": "VASP 6.6.1 for the supercells' structures, with our DFT code for their energies, our DFT code for the band edges and the permittivity, and pydefect 0.10.1 for the correction", "known_error": "This sort of defect wasn't checked systematically, but donors' levels deeper than 0.1 eV were 0.4 eV from measured ones on average, and anion vacancies' 0.6 eV, and localised holes were up to 0.8 eV too deep; formation energies were 0.5 eV off for Schottky and Frenkel pairs, nearly all in halides, and a like calculation of neutral oxygen vacancies was 0.8 eV off. All those tests but the oxygen vacancies' had VASP's energies for the supercells, and not our DFT code's. The cells weren't relaxed again in our DFT code, which would usually change the energies only slightly. A capture's relaxation and emission peak are more sensitive to that."}, "notes": ["The remaining notes are on the crystal's structure and ground state.", "A real form can lie above another if it is made at high pressure or temperature. DFT can also misrank two forms, as r²SCAN puts rutile above anatase, and hcp Co above bcc.", "The gap in r²SCAN is typically 20 to 30% too narrow, by our tests."], "values": {"host_band_gap_eV": 7.0, "stable_charges": [4, 2, 1, 0], "further_charges_may_be_stable": true, "transition_levels": [{"charges": "+4/+2", "above_valence_band_eV": 1.03, "below_conduction_band_eV": 5.97}, {"charges": "+2/+1", "above_valence_band_eV": null, "below_conduction_band_eV": null}, {"charges": "+1/0", "above_valence_band_eV": 1.86, "below_conduction_band_eV": 5.14, "kind": "hole localised at the defect"}], "formation_energy_with_fermi_level_at_valence_band_top_eV": {"+4": null, "+3": -1.09, "+2": null, "+1": 0.86, "0": 2.72}, "formation_energy_with_fermi_level_in_mid_gap_eV": 2.72, "growth_for_these_energies": {"favours_the_defect": "most", "chemical_potentials_from_elements_at_0_K_eV": {"S": 0.0, "O": -3.4}, "in_equilibrium_with": ["solid Al₂S₃ from the Materials Project"]}, "unpaired_electrons": {"+4": null, "+2": null, "+1": 1, "0": 0}, "capture_of_a_carrier": {"charge_before": 1, "captures": "electron", "zero_phonon_line_eV": 5.14, "relaxation_energy_eV": 1.46, "mean_phonon_energy_meV": 71, "huang_rhys_factor": 20.6, "classical_barrier_to_nonradiative_capture_eV": 2.31, "emission_peak_if_radiative_eV": 3.68, "emission_width_at_300_K_eV": 0.81}}, "structure": {"cell": {"a": 4.837, "b": 8.312, "c": 8.937}, "sites": [["Al", "4a", 0.1732, 0.0305, 0], ["Al", "4a", 0.1837, 0.66, 0.0098], ["Al", "4a", 0.1861, 0.346, 0.7881], ["Al", "4a", 0.177, 0.3476, 0.2007], ["O", "4a", 0.0204, 0.8243, 0.1288], ["O", "4a", 0.0216, 0.4881, 0.6353], ["O", "4a", 0.0186, 0.1685, 0.1411], ["O", "4a", 0.1567, 0.6686, 0.3742], ["O", "4a", 0.157, 0.999, 0.4054], ["O", "4a", 0.1567, 0.3388, 0.3997]], "relaxed_in": "r²SCAN", "starting_structure": "a measured one from the Crystallography Open Database"}, "ground_state": {"method": "r²SCAN", "program": "our DFT code", "energy_above_hull_meV_per_atom": 25, "magnetic_order": "none"}, "notes_on_the_results": {"notes": ["Charges from +4 to −2 were calculated, in a supercell of 80 atoms whose images lie 9.6 Å apart. There, at one mean-value k-point, away from Γ, VASP relaxed 25 defect structures with PBEsol, and then, with r²SCAN, the best at each charge that the defect held. A relaxation stops, often at its first step in the second functional, once it is predicted to gain under 4 meV more in the first or 8 meV in the second, and that gain is counted. One that runs out of steps may have up to 50 meV left. The size correction (after Kumagai and Oba) uses a static permittivity of 11.0 to 11.5 by axis. Of three sites it is on the one that is lowest at a charge of 0, by 0.21 and 0.51 eV in PBEsol. Its other charges were started only there, and on another site its levels may differ. Of the six sites that O has, only three were calculated.", "Aligned by the mean electrostatic potential, HSE06's valence-band top lies 0.92 eV below r²SCAN's, and its conduction-band bottom 0.08 eV above r²SCAN's, whose gap is 6.00 eV with the supercell's settings. Unless it is said below, a deep level stays put while those edges move, so its depth changes by that edge's shift.", "The formation energies and levels are from single points in our DFT code with r²SCAN, at the same k-point, on the structures that VASP relaxed: the perfect cell's and the defect's at charges of +4, +3, +2, +1 and 0, and also as the trapped hole distorts it. The elements' energies are our DFT code's too, as the chemical potentials are. The structures, the spins, the orbitals that decide which states count and the relaxation that follows a capture are VASP's. So are r²SCAN's own gap and band edges above, and the energy by which the perfect crystal traps a carrier, which therefore compares only roughly with the energies here.", "The level (+4/+2) takes more than one electron at once (negative U), and there the charge +3 lies 0.47 eV higher. The level (+2/+1) isn't settled, since if the localised hole comes out too deep, it comes out too near the valence band. At the level (+1/0) the hole is localised on and around one O (one with 3 Al neighbours). Its energy is taken from the orbital that it empties, in the distorted cell with that orbital filled, since r²SCAN would spread it out, and moves with the valence-band top from r²SCAN to HSE06.", "At a charge of 0, it has 5 Al at 2.18 to 2.30 Å, where O had 5 Al at 1.90 to 2.24 Å, and lies 0.3 Å off the site. At a charge of +2, it has 1 O at 1.73 Å and 1 Al at 2.34 Å, where O had 5 Al at 1.90 to 2.24 Å (of which 4 Al are now 2.29 to 2.90 Å away), and lies 0.9 Å off the site. At a charge of +4, it has 2 O at 1.63 Å, where O had 5 Al at 1.90 to 2.24 Å (of which 5 Al are now 2.42 to 3.63 Å away), and lies 1.6 Å off the site. At a charge of +1 the defect has the localised hole. 47% of its orbital is on one O, with 34% on one S nearby. The O's 3 bonds to Al, of 1.81 to 1.85 Å, lengthen by between 0.04 and 0.10 Å.", "At a charge of +1 the defect can capture an electron from the conduction-band bottom, which frees 5.14 eV. The atoms then move, by 1.9 amu^½ Å in mass-weighted distance, and give 1.46 eV to phonons, so the emission peaks at 3.68 eV. Of that relaxation, 0.50 eV is the correction for the cell's size, mostly for the ions' polarisation beyond it. The motion and its forces are only those within the cell. By the forces that set off that motion, the phonons' mean energy is 71 meV, and so the Huang–Rhys factor is 21. That makes the band 0.76 eV wide at half its height in the cold, and 0.81 eV at 300 K. The two states' parabolas cross 2.3 eV up, which is the classical barrier to capture without light. Any error in HSE06's gap passes into these energies. Stiff modes rule the phonons' mean energy, so the Huang–Rhys factor is a lower bound. In our tests in GaN, this method's emission peaks were 0.15 to 0.9 eV too low.", "By this method a hole also traps itself in the perfect crystal, by 1.28 eV, so no more than the rest of its depth binds it to the defect.", "O₂ is taken as no richer than at 1000 K and 1 bar, and all else is at 0 K. With the Fermi level near enough to the valence-band top its energy is below zero, so it would form until it had pushed the Fermi level back.", "The size correction reaches 3.6 eV, so the energy at a charge of +4 and +3 is less sure. By this method, the last hole at a charge of +4 is bound hardly more deeply, if at all, than one that traps itself in the perfect crystal, which gains 1.28 eV with its self-interaction avoided. So it may belong or pass to the host, and that charge may not be stable. The charge +1 came out stable by no more than this method's error, so it may not be stable at all. No charge more positive than +4 was calculated, though it may reach one, so a level may be missing, and the formation energy too high. An electron that might trap itself beside it wasn't sought. Only the nearest neighbours are listed, so longer bonds may be left out. HSE06 often makes so wide a gap too narrow, by a few tenths of an eV or, in the widest, by over 2 eV, so levels may lie further from one edge or both than is given, and one just inside the true gap may be missed. The edges' error also passes into the formation energies of charged states, and of those with a shallow or localised carrier.", "With two or more holes, this defect may have a lower structure than the search found, since the atoms around it can then bond or move in more ways than were tried. So the values that this is likeliest to change aren't given, and the others are for the structures that were found.", "The remaining notes are on the crystal's structure and ground state.", "The crystal lies 25 meV per atom above another structure of this formula, a measured one (COD 2300448) in space group R-3c."]}, "run_times": {"this_property": ["Our DFT code, r²SCAN single point, 8 runs: from 13 s (80 atoms, 1 k-point) to 24 s (80 atoms, 1 k-point, spin-polarised, charged cell) on 4 vCPUs, summing to 2.4 min.", "Our DFT code, HSE06 single point (40 atoms, 16 k-points): 67 s on 16 vCPUs (AMD EPYC).", "Our DFT code, r²SCAN single point with band energies (40 atoms, 54 k-points, bands at 4 k-points): 10 s on 16 vCPUs (AMD EPYC).", "Our DFT code, r²SCAN single point with band energies (40 atoms, 54 k-points, bands at 12 k-points): 48 s on 4 vCPUs (Intel Xeon).", "Our DFT code, r²SCAN DFPT Γ-point phonons, permittivity and Born charges with their ground state (40 atoms, 24 k-points, further k-points of its own for the field's response): 94 s on 16 vCPUs (AMD EPYC).", "pydefect, finite-size charge corrections, 32 runs: 2 to 3 s each on 4 vCPUs, summing to 73 s.", "Its runs, timed or not, include those on the perfect crystal, and any on an element, but not those behind its hull of competing phases."]}}